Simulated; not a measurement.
{"formula": "Cu2HgGeS4", "space_group": "I-42m", "property": "point defect", "of": {"defect": "Cr on Cu's site"}, "method": {"name": "HSE06 supercell at one k-point, with the atoms held where r²SCAN left them after a search in PBEsol, and corrected for its size", "program": "VASP 6.6.1, with our DFT code for the band gap and the permittivities, our DFT code for the step to the valence-band top, and pydefect 0.10.1 for the correction", "known_error": "Twelve levels of V to Ni in five semiconductors, none an oxide or halide, lay 0.2 eV too near the valence band on average and up to 0.75. Any check of this hybrid's levels against measurement, here or in the notes, used r²SCAN's step from the supercell's highest filled level to the valence-band top. None was repeated with the hybrid's own step, which is used here. That step is calculated in our DFT code, and is taken to be the same in VASP."}, "notes": ["Charges from +3 to −3 were calculated, in a supercell of 48 atoms whose images lie 10.2 Å apart. There, at one mean-value k-point, away from Γ, VASP relaxed 37 defect structures with PBEsol, and then, with r²SCAN, the best at each charge that the defect held. A relaxation stops, often at its first step in the second functional, once it is predicted to gain under 4 meV more in the first or 8 meV in the second, and that gain is counted. One that runs out of steps may have up to 50 meV left. The size correction (after Kumagai and Oba) uses a static permittivity of 12.3 to 15.0 by axis, from our DFT code's perturbation theory with r²SCAN. That functional gives this crystal a direct gap of only 0.31 eV, so the permittivity is a rough one, from a coarse k-mesh that avoids the points of high symmetry.", "Where Cr has a partly filled d or f shell, its levels are less sure, since its structures and spins are r²SCAN's, and a hybrid too can misplace such a shell.", "Only the nearest neighbours are listed, so longer bonds may be left out.", "The remaining notes are on the crystal's structure and ground state.", "The ground state's two gaps alone don't show whether spin–orbit coupling has inverted the bands.", "r²SCAN puts Cu's and Ag's filled d levels too high, so such a compound's gap is typically 0.6 to 1.1 eV too narrow, and can close."], "structure": {"cell": {"a": 5.507, "c": 10.492}, "sites": [["Cu", "4d", 0, 0.5, 0.25], ["Hg", "2a", 0, 0, 0], ["Ge", "2b", 0, 0, 0.5], ["S", "8i", 0.2251, 0.2251, 0.365]], "relaxed_in": "r²SCAN", "starting_structure": "a measured one from the Crystallography Open Database"}, "values": {"host_band_gap_eV": 1.08, "stable_charges": [1, 0], "transition_levels": [{"charges": "+1/0", "above_valence_band_eV": 0.86, "below_conduction_band_eV": 0.22}]}, "ground_state": {"method": "r²SCAN", "program": "our DFT code", "energy_above_hull_meV_per_atom": 0, "magnetic_order": "none"}, "notes_on_the_results": {"notes": ["VASP then ran HSE06 on four of the defect's structures and on the perfect cell, with the atoms held. Those are the states that were stable in r²SCAN or might become so, and the hybrid hasn't tested any other charge. The valence-band top is the perfect cell's highest level, moved by HSE06's own step from its k-point to the true top, and the gap of 1.1 eV is HSE06's by our DFT code. These values leave out spin–orbit coupling, which narrows the ground state's gap by 0.03 eV. The step from the perfect cell's highest filled level to the valence-band top is 0.22 eV, by two HSE06 runs in our DFT code on r²SCAN's structures: the perfect supercell at its one k-point, and the crystal's own cell on a k-mesh. Having only one k-point shifts that level, usually downwards through the exact exchange, and counting the step from it cancels that error.", "As the Fermi level rises through the gap, the defect's charge goes from +1 to 0. (+1/0) lies 0.86 eV above the valence-band top and 0.22 eV below the conduction-band bottom. No negative state was found to be stable in the gap.", "Counting from the valence-band top, the study from r²SCAN's energies, in the same gap, has (+1/0) at 0.93 eV.", "At a charge of +1, with four unpaired electrons and 94% of the atoms' spin on one Cr, it has 4 S at 2.37 to 2.42 Å, where Cu had 4 S at 2.30 Å. At a charge of 0, with five unpaired electrons and 91% of the atoms' spin on one Cr, it has 4 S at 2.41 Å, where Cu had 4 S at 2.30 Å.", "In HSE06 some of the charge is in a band at a charge of +3, so that state is left out."]}, "run_times": {"this_property": ["Our DFT code, HSE06 single point with band energies (8 atoms, 5×5×5 k-mesh, bands at 2 k-points): 45 s on 16 vCPUs (AMD EPYC).", "Our DFT code, r²SCAN single point with band energies (8 atoms, 147 k-points, bands at 4 k-points): 6 s on 4 vCPUs (AMD EPYC).", "Our DFT code, r²SCAN DFPT permittivity and Born charges with their ground state (8 atoms, 75 k-points): 5.3 min on 4 vCPUs (AMD EPYC).", "Our DFT code, r²SCAN DFPT Γ-point phonons with their ground state (8 atoms, 75 k-points): 6.4 min on 16 vCPUs (AMD EPYC).", "pydefect, finite-size charge corrections, 45 runs: 2 to 3 s each on 4 vCPUs (Intel Xeon), summing to 91 s.", "Our DFT code, HSE06 single point of the perfect supercell for the step to the valence-band top (48 atoms, 1 k-point): 60 s on 16 vCPUs (Intel Xeon).", "Our DFT code, HSE06 single point with band edges for the step to the valence-band top (8 atoms, 125 k-points): 37 s on 16 vCPUs (Intel Xeon).", "Its runs, timed or not, include those on the perfect crystal, and the semilocal search for the defect's structures."]}}